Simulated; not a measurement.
{"formula": "Mn5Si", "space_group": "Amm2", "property": "electric field gradients and quadrupole couplings", "method": {"name": "r²SCAN", "program": "dft", "known_error": "In our tests on 74 crystals, none a known magnet or with a U, 83 quadrupole couplings lay typically 10% from the measured ones, but small ones can be far off, and in four salts with nearly degenerate d orbitals Fe's Mössbauer splittings were mostly 1.6 to 3 times too large."}, "notes": ["The gradients are for atoms at rest. Vzz is the tensor's principal value of largest size. A coupling is the size of eQVzz/h, for the isotope's tabulated quadrupole moment Q (Stone, IAEA, INDC(NDS)-0833, 2021). A site's number counts its element's sites in the structure's order.", "The gradients are those of the magnetic state, whose order, uneven filling of the orbitals or slight distortion can give a site a gradient or an asymmetry that the structure's symmetry forbids. Where it makes a site's atoms differ, the largest is given. An NQR line leaves out the hyperfine field of that order, which would split it.", "The remaining notes are on the crystal's structure and ground state.", "r²SCAN can give a metal moments that are too large, or that the real one lacks, and can choose the wrong order.", "r²SCAN's large moments on Mn made several metals' volumes over 5% too large in our tests."], "caution": "Some of these results are doubtful; see the notes after them.", "structure": {"cell": {"a": 3.826, "b": 3.836, "c": 10.795}, "sites": [["Mn", "2a", 0, 0, 0], ["Mn", "2a", 0, 0, 0.3249], ["Mn", "2a", 0, 0, 0.6593], ["Mn", "2b", 0.5, 0, 0.499], ["Mn", "2b", 0.5, 0, 0.8277], ["Si", "2b", 0.5, 0, 0.1721]], "relaxed_in": "r²SCAN", "starting_structure": "a calculated one from the Alexandria database"}, "values": {"sites": {"Mn1": {"Vzz_1e21_V_per_m2": 2.1, "asymmetry": 0.2, "Vzz_axis": "along a", "isotope": "55Mn", "quadrupole_coupling_size_MHz": 16.7, "highest_NQR_line_MHz": 4.98}, "Mn2": {"Vzz_1e21_V_per_m2": -2.98, "asymmetry": 0.33, "Vzz_axis": "along b", "isotope": "55Mn", "quadrupole_coupling_size_MHz": 23.8, "highest_NQR_line_MHz": 7.0}, "Mn3": {"Vzz_1e21_V_per_m2": -4.65, "asymmetry": 0.15, "Vzz_axis": "along c", "isotope": "55Mn", "quadrupole_coupling_size_MHz": 37.1, "highest_NQR_line_MHz": 11.1}, "Mn4": {"Vzz_1e21_V_per_m2": 2.02, "asymmetry": 0.07, "Vzz_axis": "along b", "isotope": "55Mn", "quadrupole_coupling_size_MHz": 16.1, "highest_NQR_line_MHz": 4.83}, "Mn5": {"Vzz_1e21_V_per_m2": -3.18, "asymmetry": 0.01, "Vzz_axis": "along a", "isotope": "55Mn", "quadrupole_coupling_size_MHz": 25.4, "highest_NQR_line_MHz": 7.62}, "Si": {"Vzz_1e21_V_per_m2": 0.57, "asymmetry": 0.51}}}, "ground_state": {"method": "r²SCAN", "program": "dft", "energy_above_hull_meV_per_atom": 44, "magnetic_order": "ferrimagnetic"}, "notes_on_the_results": {"notes": ["By Löwdin's projections, Mn2's d orbitals hold 5.80 electrons, and dxy + dx²−y² − (dxz + dyz)/2 − dz² is −0.10, with z along the axis of Vzz; Mn3's d orbitals hold 5.77 electrons, and dxy + dx²−y² − (dxz + dyz)/2 − dz² is −0.11, with z along the axis of Vzz; Mn5's d orbitals hold 5.79 electrons, and dxy + dx²−y² − (dxz + dyz)/2 − dz² is −0.11, with z along the axis of Vzz. These counts move charge from anions to cations, so they compare only between sites with like neighbours, and to about 0.03 electron. A positive imbalance makes Vzz more positive, but uneven p orbitals, which aren't counted, often outweigh it.", "At Si, a coarser mesh of k-points may change the gradient by up to a quarter, or by 0.04 × 10²¹ V/m² where it is small.", "The remaining notes are on the crystal's structure and ground state.", "The crystal's relaxation moved far from the starting structure.", "The crystal's relaxation began in space group P-62m with 6 atoms in the primitive cell, and didn't keep that symmetry.", "Against the structure on which the magnetic orders were first compared, the lowest one's relaxation strains the crystal by up to 29.9% and shifts atoms by up to 0.46 Å."]}, "run_times": {"this_property": ["r²SCAN single point with electric field gradients, 2 runs (6 atoms, spin-polarised): 98 s (2,304 k-points) and 3.4 min (4,992 k-points) on 16 vCPUs (AMD EPYC).", "r²SCAN single point (6 atoms, 1,078 k-points, spin-polarised): 67 s on 16 vCPUs (AMD EPYC).", "Together these used 98 vCPU-minutes."]}}